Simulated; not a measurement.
{"formula": "Cs2KGeBr5", "space_group": "Cmc2_1", "property": "electric field gradients and quadrupole couplings", "method": {"name": "r²SCAN+rVV10", "program": "dft", "known_error": "In our tests on 74 crystals, 83 quadrupole couplings of various elements lay typically 10% from the measured ones, and within 25% four times in five, though small ones can be far off."}, "notes": ["The gradients are for atoms at rest. Vzz is the tensor's principal value of largest size. A coupling is the size of eQVzz/h, for the isotope's tabulated quadrupole moment Q (Stone, IAEA, INDC(NDS)-0833, 2021). A site's number counts its element's sites in the structure's order.", "The remaining notes are on the crystal's structure and ground state.", "The gap of a halide in r²SCAN+rVV10 is typically 25 to 35% too narrow, by our tests."], "caution": "Some of these results are doubtful; see the notes after them.", "structure": {"cell": {"a": 5.444, "b": 18.843, "c": 12.884}, "sites": [["Cs", "4a", 0, 0.1082, 0], ["Cs", "4a", 0, 0.1372, 0.3699], ["K", "4a", 0, 0.2106, 0.6751], ["Ge", "4a", 0, 0.4634, 0.244], ["Br", "4a", 0, 0.0362, 0.7151], ["Br", "4a", 0, 0.2941, 0.0273], ["Br", "4a", 0, 0.3304, 0.3235], ["Br", "4a", 0, 0.3808, 0.6828], ["Br", "4a", 0, 0.4892, 0.9251]], "relaxed_in": "r²SCAN+rVV10", "starting_structure": "a calculated one from the Alexandria database"}, "values": {"sites": {"Cs1": {"Vzz_1e21_V_per_m2": -3.73, "asymmetry": 0.9, "isotope": "133Cs", "quadrupole_coupling_size_MHz": 0.309, "highest_NQR_line_MHz": 0.061}, "Cs2": {"Vzz_1e21_V_per_m2": -7.32, "asymmetry": 0.84, "isotope": "133Cs", "quadrupole_coupling_size_MHz": 0.607, "highest_NQR_line_MHz": 0.12}, "K": {"Vzz_1e21_V_per_m2": 1.61, "asymmetry": 0.41, "isotope": "39K", "quadrupole_coupling_size_MHz": 2.35, "highest_NQR_line_MHz": 1.21}, "Ge": {"Vzz_1e21_V_per_m2": -5.84, "asymmetry": 0.32, "isotope": "73Ge", "quadrupole_coupling_size_MHz": 27.7, "highest_NQR_line_MHz": 4.57}, "Br1": {"Vzz_1e21_V_per_m2": 24.5, "asymmetry": 0.16, "Vzz_axis": "along a (towards a neighbouring Ge)", "isotope": "79Br", "quadrupole_coupling_size_MHz": 183, "highest_NQR_line_MHz": 91.7}, "Br2": {"Vzz_1e21_V_per_m2": 3.98, "asymmetry": 0.3, "Vzz_axis": "along a", "isotope": "79Br", "quadrupole_coupling_size_MHz": 29.7, "highest_NQR_line_MHz": 15.1}, "Br3": {"Vzz_1e21_V_per_m2": 20.8, "asymmetry": 0.37, "Vzz_axis": "towards a neighbouring Ge", "isotope": "79Br", "quadrupole_coupling_size_MHz": 156, "highest_NQR_line_MHz": 79.5}, "Br4": {"Vzz_1e21_V_per_m2": 10.6, "asymmetry": 0.36, "Vzz_axis": "along its bonds to Ge and K", "isotope": "79Br", "quadrupole_coupling_size_MHz": 78.9, "highest_NQR_line_MHz": 40.3}, "Br5": {"Vzz_1e21_V_per_m2": 32.1, "asymmetry": 0.31, "Vzz_axis": "towards a neighbouring Ge", "isotope": "79Br", "quadrupole_coupling_size_MHz": 239, "highest_NQR_line_MHz": 122}}}, "ground_state": {"method": "r²SCAN+rVV10", "program": "dft", "energy_above_hull_meV_per_atom": 41, "magnetic_order": "none"}, "notes_on_the_results": {"notes": ["By Löwdin's projections, Br1's p orbital along the axis of Vzz holds 1.59 electrons, and the two across it 1.88 each on average; Br3's p orbital along the axis of Vzz holds 1.65 electrons, and the two across it 1.89 each on average; Br5's p orbital along the axis of Vzz holds 1.55 electrons, and the two across it 1.85 each on average. These counts move charge from anions to cations, so they compare only between sites with like neighbours, and to about 0.03 electron. In our tests such counts followed large changes of a gradient, but not always those of about 10%.", "Where the asymmetry is near 1, Vzz's sign and axis say little."]}, "run_times": {"this_property": ["r²SCAN+rVV10 single point with electric field gradients (18 atoms, 81 k-points): 25 s on 16 vCPUs (Intel Xeon).", "r²SCAN+rVV10 single point (18 atoms, 81 k-points): 42 s on 16 vCPUs (Intel Xeon).", "Together these used 18 vCPU-minutes."]}}